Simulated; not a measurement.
{"title": "Pb (adatom) + Si (top layer) → Pb (top layer) + Si (adatom), on Si(001)-2×1, strained by −1.5% in its plane, with its path", "sort": "an adatom's exchange into the top layer", "process": "epitaxy on Si from the vapour, or its doping, pretreatment or contamination", "equation": "Pb (adatom) + Si (top layer) → Pb (top layer) + Si (adatom)", "surface": "Si(001)-2×1, strained by −1.5% in its plane: rows of dimers, eight to a cell. It is clean. Before the step it holds one adatom, in the lowest place that was found outside the top layer. The displaced atom ends wherever the lowest path that was found leaves it, which needn't be its own lowest place.", "series": [{"series": "an adatom's exchange into the top layer, as the dopant changes (crystal: Si; face: (001)-2×1; cover: none; strain: strained by −1.5% in its plane)", "what_changes": "the dopant", "here": "Pb"}, {"series": "an adatom's exchange into the top layer, as the strain changes (dopant: Pb; crystal: Si; face: (001)-2×1; cover: none)", "what_changes": "the strain", "here": "strained by −1.5% in its plane"}], "method": {"slab": "The slab has 7 atomic layers, and was built, before its strain, at the bulk's r²SCAN+rVV10 lattice constants. Its lowest two layers are held, as is the underside's ending of H. The top's reconstruction and cover were chosen, and weren't tested against others. For this record DFT relaxed all but the 64 held atoms of the slab's 145 (PbSi₁₁₂H₃₂), in a periodic cell of 15.14 by 15.14 Å at 90° (2.29 nm²) that is 25 Å high.", "dft": "Plane-wave PAW DFT in our DFT code, with a cutoff of 510 eV (around which the plane waves fade out), the single k-point (0.25, 0.25), Gaussian smearing of 0.02 eV and a dipole correction. Structures were converged on r²SCAN+rVV10's own forces, to 0.03 eV/Å unless a doubt says otherwise, by our optimiser, in which a learned potential only chooses the next point. Each energy is then a single point with a search for lower electronic states, magnetic ones included. The values in HSE06-D3(BJ), rev-vdW-DF2 and RPBE are such single points on r²SCAN+rVV10's structures, and not those methods' own minima or saddles. RPBE has no dispersion term, so can put a state that dispersion binds, as it does a large adsorbed molecule, far too high.", "search": "Paths were searched with the potential PET-MAD (PET-MAD-S 1.6, learned from r²SCAN without spin), with D3(BJ) added. It relaxed 32 chains of images to 8 given ends, and found 27 paths, repeats included. 6 of the lowest paths were then tried in DFT. The record gives one that runs downhill from the gas if there is one, and otherwise the lowest, preferring those without side reactions. Each saddle has a negative curvature in DFT, and was followed down on both sides. A lower path, or another reaction altogether, may exist.", "zero_point_terms": "They are harmonic, from the vibrations of 6 atoms at and around the reacting bonds, with all the others held. Each is for r²SCAN+rVV10's own states, and needn't suit a method whose value is between others. ", "warnings": "The optimiser's points go through the program's interface for dynamics, which can warn of a trajectory's energy whenever the search jumps to an unrelated structure. A real change of electronic state at a given structure shows against its single point, and is then listed as a doubt."}, "known_errors": ["This sort of step hasn't been checked against measurements. Where 17 of our saddles' energies from the gas were set against experiments, mostly for small molecules on silicon and metals, r²SCAN+rVV10 was off by 0.38 eV on average (70% of their mean size), and too low in 16. On the same structures the error was 0.30 eV (55%) in rev-vdW-DF2, 0.28 eV (51%) in RPBE.", "In 94 random steps of this kind, a second search with two to four times the tries found a path more than 0.1 eV lower, or one with no barrier, in 6, where barriers averaged 1.0 eV. Six slower ones hadn't ended, and neither search can find a mechanism that wasn't among its routes.", "On our structures, mostly of non-metals, VASP's single points repeated 133 of r²SCAN+rVV10's barriers to 0.008 eV on average (1% of their mean size), and 159 reaction energies to 0.012 eV (1%). A finer k-mesh moved such values by under 0.01 eV on average (under 1%), and by 0.17 eV at most.", "Energies are electronic ones, extrapolated to no smearing, with no zero-point, thermal or entropy terms and no spin–orbit coupling. They hold for this slab and coverage, and the slab's size wasn't varied for this case."], "doubts": ["Some of these results are doubtful; see the notes after them."], "reacting_bonds": {"site_and_mechanism": "the Pb adatom takes a top Si atom's place, and pushes it out onto the surface"}, "outcome": "5 saddles were found on the path.", "values": [{"quantity": "barrier", "definition": "The energy of saddle 4 less that of the surface before the step. It's the path's largest rise from a minimum to a later saddle.", "eV": {"r²SCAN+rVV10": 1.35, "HSE06-D3(BJ)": 1.49, "rev-vdW-DF2": 1.32, "RPBE": 1.33}, "agreement": "The slab's 3 methods with dispersion span 0.17 eV, or 13% of r²SCAN+rVV10's value.", "zero_point_term_to_add_eV": {"r²SCAN+rVV10": -0.02}}, {"quantity": "reverse barrier", "definition": "The energy of saddle 4 less that of the path's end. It's the largest such rise on the way back from the path's end.", "eV": {"r²SCAN+rVV10": 0.98, "HSE06-D3(BJ)": 1.08, "rev-vdW-DF2": 0.94, "RPBE": 0.9}, "agreement": "The slab's 3 methods with dispersion span 0.14 eV, or 14% of r²SCAN+rVV10's value.", "zero_point_term_to_add_eV": {"r²SCAN+rVV10": -0.01}}, {"quantity": "reaction energy"}], "rate_constants": {"about": "log₁₀ of rates in s⁻¹ over one saddle at one site, by harmonic transition-state theory. Each takes its method's energies, and r²SCAN+rVV10's quantum vibrations of the atoms that the zero-point terms cover, with those under 50 cm⁻¹ raised to that. The spread is that of the methods with dispersion. It isn't the whole error, since tunnelling, other paths, anharmonic motion and the other atoms' entropy are left out. None is given where a barrier is too low for the theory, or from a molecule that the method binds by under 3kT. They haven't been checked against measurements, and aren't rates of growth or etching.", "tables": [{"of": "From the surface before the step over saddle 4. ", "rates": [{"celsius": 400, "log10_per_second": {"r²SCAN+rVV10": 2.8, "HSE06-D3(BJ)": 1.8, "rev-vdW-DF2": 3.1, "RPBE": 3.0}, "spread_in_decades": 1.3}, {"celsius": 600, "log10_per_second": {"r²SCAN+rVV10": 5.1, "HSE06-D3(BJ)": 4.3, "rev-vdW-DF2": 5.3, "RPBE": 5.3}, "spread_in_decades": 1.0}, {"celsius": 800, "log10_per_second": {"r²SCAN+rVV10": 6.6, "HSE06-D3(BJ)": 5.9, "rev-vdW-DF2": 6.8, "RPBE": 6.7}, "spread_in_decades": 0.9}, {"celsius": 1000, "log10_per_second": {"r²SCAN+rVV10": 7.6, "HSE06-D3(BJ)": 7.0, "rev-vdW-DF2": 7.7, "RPBE": 7.7}, "spread_in_decades": 0.7}]}, {"of": "Backwards from the path's end over saddle 4.", "rates": [{"celsius": 400, "log10_per_second": {"r²SCAN+rVV10": 5.6, "HSE06-D3(BJ)": 4.8, "rev-vdW-DF2": 5.9, "RPBE": 6.2}, "spread_in_decades": 1.1}, {"celsius": 600, "log10_per_second": {"r²SCAN+rVV10": 7.2, "HSE06-D3(BJ)": 6.7, "rev-vdW-DF2": 7.5, "RPBE": 7.7}, "spread_in_decades": 0.8}, {"celsius": 800, "log10_per_second": {"r²SCAN+rVV10": 8.3, "HSE06-D3(BJ)": 7.8, "rev-vdW-DF2": 8.5, "RPBE": 8.7}, "spread_in_decades": 0.7}, {"celsius": 1000, "log10_per_second": {"r²SCAN+rVV10": 9.0, "HSE06-D3(BJ)": 8.6, "rev-vdW-DF2": 9.2, "RPBE": 9.3}, "spread_in_decades": 0.6}]}]}, "notes": ["Where two minima follow each other on the path, the saddle between them wasn't located. They can differ in conformation or in bonding.", "HSE06-D3(BJ)'s values are less sure, since the program warned of the surface before the step, saddle 1, saddle 2, saddle 3, saddle 4, saddle 5 and the path's end (dispersion reference change)."], "states": {"about": "All of these are r²SCAN+rVV10's, unless a key names another method. An atom's number is its place in the cell, and a bonded neighbour is any atom within about 1.3 times the sum of the covalent radii, which at a saddle can be a mere contact. Energies count from the surface before the step, with any arriving gas far away. An imaginary wavenumber is from DFT's curvature along a direction that the optimiser's model gave, so its size is a lower limit. Bader's charges are left out where their basins were doubtful, and on a slab with covalent bonds between like atoms, where their signs can mislead. Löwdin's are on another scale, and are too positive by the electrons that their orbitals miss, as their mean shows. Atoms' moments are Hirshfeld's. A slab's gap and edges are those of the whole thin slab at its k-points, surface states and underside included, so they aren't the material's own. Those points omit Γ, so they can overstate even the slab's gap, and serve only to compare states. The dipole is the whole cell's, and is positive where its positive end is on top.", "in_order": [{"state": "the surface before the step", "is": "a minimum", "energy_eV": 0.0, "bonded_neighbours_Å": {"Si10": "Si9 2.35, Si26 2.36, Si22 2.40, Pb145 2.84", "Pb145": "Si6 2.73, Si10 2.84, Si22 2.94"}, "loewdin_charges_e": {"Si10": -0.1, "Pb145": 0.33, "mean of all atoms": 0.04}, "gap_eV": {"r²SCAN+rVV10": 0.61, "HSE06-D3(BJ)": 0.96}, "band_edges_from_the_vacuum_eV": {"r²SCAN+rVV10": {"highest_filled": -5.05, "lowest_empty": -4.44}, "HSE06-D3(BJ)": {"highest_filled": -5.18, "lowest_empty": -4.23}}, "dipole_e_Å": -0.02}, {"state": "the path's start", "is": "a minimum", "energy_eV": 0.0}, {"state": "saddle 1", "is": "a saddle", "energy_eV": 0.53, "imaginary_wavenumber_per_cm": 101, "bonded_neighbours_Å": {"Si10": "Si26 2.36, Si9 2.37, Si22 2.38, Pb145 3.14", "Pb145": "Si7 3.14, Si10 3.14, Si23 3.17, Si22 3.17"}, "loewdin_charges_e": {"Si10": -0.14, "Pb145": 0.41, "mean of all atoms": 0.04}, "moments_muB": {"cell": 0.0, "Si6": 0.2, "Si11": -0.2}, "gap_eV": {"r²SCAN+rVV10": 0.53, "HSE06-D3(BJ)": 0.81}, "dipole_e_Å": -0.04, "other_bonds_since_the_reactants": "Si7–Pb145 and Si23–Pb145 formed, and Si6–Pb145 parted"}, {"state": "intermediate 1", "is": "a minimum", "energy_eV": 0.0, "other_bonds_since_the_reactants": "Si7–Pb145, Si11–Pb145 and Si23–Pb145 formed, and Si6–Pb145, Si10–Pb145 and Si22–Pb145 parted"}, {"state": "intermediate 2", "is": "a minimum", "energy_eV": 0.83, "other_bonds_since_the_reactants": "Si11–Pb145 formed, and Si6–Pb145 and Si22–Pb145 parted"}, {"state": "saddle 2", "is": "a saddle", "energy_eV": 1.24, "imaginary_wavenumber_per_cm": 52, "bonded_neighbours_Å": {"Si10": "Si9 2.21, Pb145 2.63", "Pb145": "Si10 2.63, Si22 2.81, Si26 2.81"}, "loewdin_charges_e": {"Si10": 0.28, "Pb145": 0.17, "mean of all atoms": 0.04}, "gap_eV": {"r²SCAN+rVV10": 0.76, "HSE06-D3(BJ)": 1.14}, "dipole_e_Å": -0.11, "other_bonds_since_the_reactants": "Si26–Pb145 formed, and Si6–Pb145, Si10–Si22 and Si10–Si26 parted"}, {"state": "intermediate 3", "is": "a minimum", "energy_eV": 1.0, "other_bonds_since_the_reactants": "Si10–Si21, Si10–Si25 and Si26–Pb145 formed, and Si6–Pb145, Si10–Si22 and Si10–Si26 parted"}, {"state": "saddle 3", "is": "a saddle", "energy_eV": 1.29, "imaginary_wavenumber_per_cm": 122, "bonded_neighbours_Å": {"Si10": "Si9 2.21, Si21 2.43, Pb145 2.79", "Pb145": "Si22 2.73, Si10 2.79, Si26 2.80"}, "loewdin_charges_e": {"Si10": 0.18, "Pb145": 0.12, "mean of all atoms": 0.04}, "gap_eV": {"r²SCAN+rVV10": 0.73, "HSE06-D3(BJ)": 1.12}, "dipole_e_Å": -0.12, "other_bonds_since_the_reactants": "Si6–Si33, Si10–Si21 and Si26–Pb145 formed, and Si6–Pb145, Si10–Si22 and Si10–Si26 parted"}, {"state": "intermediate 4", "is": "a minimum", "energy_eV": 1.13, "other_bonds_since_the_reactants": "Si5–Si10, Si6–Si33, Si10–Si21 and Si26–Pb145 formed, and Si6–Pb145, Si10–Si22 and Si10–Si26 parted"}, {"state": "saddle 4", "is": "a saddle", "energy_eV": 1.35, "imaginary_wavenumber_per_cm": 159, "bonded_neighbours_Å": {"Si10": "Si9 2.23, Si5 2.47, Si21 2.62, Pb145 2.85", "Pb145": "Si22 2.75, Si26 2.81, Si10 2.85"}, "loewdin_charges_e": {"Si10": 0.09, "Pb145": 0.16, "mean of all atoms": 0.04}, "moments_muB": {"cell": 0.0, "Si9": 0.28}, "gap_eV": {"r²SCAN+rVV10": 0.25, "HSE06-D3(BJ)": 0.51}, "dipole_e_Å": -0.07, "other_bonds_since_the_reactants": "Si5–Si10, Si10–Si21 and Si26–Pb145 formed, and Si6–Pb145, Si10–Si22 and Si10–Si26 parted"}, {"state": "intermediate 5", "is": "a minimum", "energy_eV": 0.81, "other_bonds_since_the_reactants": "Si5–Si10, Si6–Si33, Si9–Pb145 and Si26–Pb145 formed, and Si6–Pb145, Si10–Si22 and Si10–Si26 parted"}, {"state": "saddle 5", "is": "a saddle", "energy_eV": 1.04, "imaginary_wavenumber_per_cm": 127, "bonded_neighbours_Å": {"Si10": "Si9 2.35, Si5 2.55", "Pb145": "Si22 2.75, Si26 2.80, Si9 2.91"}, "loewdin_charges_e": {"Si10": 0.12, "Pb145": 0.1, "mean of all atoms": 0.04}, "gap_eV": {"r²SCAN+rVV10": 0.43, "HSE06-D3(BJ)": 0.78}, "dipole_e_Å": -0.14, "other_bonds_since_the_reactants": "Si5–Si10, Si9–Pb145 and Si26–Pb145 formed, and Si6–Pb145, Si10–Si22, Si10–Si26 and Si10–Pb145 parted"}, {"state": "the path's end", "is": "a minimum", "energy_eV": 0.37, "bonded_neighbours_Å": {"Si10": "Si9 2.36, Si5 2.38, Si21 2.43", "Pb145": "Si26 2.75, Si22 2.75, Si9 2.78"}, "loewdin_charges_e": {"Si10": 0.03, "Pb145": 0.08, "mean of all atoms": 0.04}, "gap_eV": {"r²SCAN+rVV10": 0.57, "HSE06-D3(BJ)": 0.95}, "dipole_e_Å": -0.12, "other_bonds_since_the_reactants": "Si5–Si10, Si9–Pb145, Si10–Si21 and Si26–Pb145 formed, and Si6–Pb145, Si10–Si22, Si10–Si26 and Si10–Pb145 parted"}]}, "structures": {"about": "Positions in Å of the reacting groups and the atoms that hold them, with the vacuum along +z. The slab is periodic in its plane, so two bonded atoms may be printed a cell apart. The minima and saddles are r²SCAN+rVV10's.", "the path's start": "Si5 0.59 3.80 15.43; Si6 3.00 3.86 15.11; Si7 8.10 3.81 15.37; Si9 0.89 7.53 14.60; Si10 3.16 7.49 15.19; Si21 0.06 5.51 13.88; Si22 3.66 5.68 13.69; Si23 7.65 5.58 13.85; Si26 3.74 9.39 13.90; Pb145 4.76 5.48 16.42", "saddle 1": "Si5 0.75 3.84 15.48; Si6 3.16 3.89 14.93; Si7 8.05 3.82 15.24; Si9 1.01 7.55 14.64; Si10 3.31 7.54 15.24; Si21 0.13 5.54 13.93; Si22 3.67 5.78 13.68; Si23 7.69 5.58 13.68; Si26 3.72 9.40 13.85; Pb145 5.68 5.68 16.13", "saddle 2": "Si5 0.57 3.84 15.33; Si6 2.78 3.74 14.61; Si7 8.14 3.79 15.39; Si9 -0.47 7.58 15.33; Si10 1.73 7.57 15.45; Si21 0.08 5.68 13.90; Si22 3.71 5.72 13.84; Si23 7.65 5.55 13.88; Si26 3.71 9.40 13.86; Pb145 4.32 7.55 15.89", "saddle 3": "Si5 0.69 3.96 15.35; Si6 2.88 3.70 14.53; Si7 8.14 3.77 15.39; Si9 -1.02 7.56 15.05; Si10 1.00 6.88 15.63; Si21 0.14 5.64 13.73; Si22 3.76 5.65 13.73; Si23 7.66 5.55 13.88; Si26 3.69 9.30 13.94; Pb145 3.74 7.30 15.91", "saddle 4": "Si5 0.73 3.93 15.25; Si6 2.94 3.67 14.57; Si7 8.14 3.77 15.39; Si9 -0.38 7.59 15.00; Si10 0.95 6.21 16.15; Si21 0.13 5.68 13.71; Si22 3.77 5.66 13.79; Si23 7.69 5.55 13.88; Si26 3.68 9.28 13.96; Pb145 3.57 7.32 15.96", "saddle 5": "Si5 0.65 3.99 15.12; Si6 2.91 3.76 14.53; Si7 8.16 3.78 15.38; Si9 0.40 7.41 15.10; Si10 -0.18 5.81 16.71; Si21 0.15 5.69 13.58; Si22 3.71 5.74 13.76; Si23 7.68 5.56 13.88; Si26 3.67 9.33 13.93; Pb145 3.20 7.40 15.89", "the path's end": "Si5 0.66 3.91 15.16; Si6 2.96 3.77 14.55; Si7 8.17 3.79 15.38; Si9 0.67 7.40 15.18; Si10 -0.75 5.67 15.91; Si21 0.05 5.66 13.63; Si22 3.79 5.75 13.81; Si23 7.69 5.56 13.87; Si26 3.73 9.36 13.90; Pb145 3.35 7.50 15.89"}, "notes_on_the_results": {"doubts": ["Intermediate 2 lies 0.83 eV above intermediate 1. No path up to it was converged, so a higher saddle may lie there.", "The single point of saddle 4 has a force of 0.25 eV/Å, where the run that made its structure had 0.02. That run had no spin, and the single point has moments.", "The single point of saddle 5 has a force of 0.13 eV/Å, where the run that made its structure had 0.03."]}, "run_times": ["relaxations with the learned potential PET-MAD and D3(BJ), 5 runs (145 atoms): 75 to 374 s each on 8 vCPUs (AMD EPYC, Intel Xeon).", "r²SCAN+rVV10 relaxation in our DFT code, with the learned potential PET-MAD choosing the steps, 9 runs (145 atoms): 50 to 306 s each on 16 vCPUs (AMD EPYC, Intel Xeon).", "r²SCAN+rVV10 single point in our DFT code, with a search for lower electronic states, 21 runs (145 atoms): 138 to 665 s each on 16 vCPUs (AMD EPYC, Intel Xeon).", "search for the step's paths with the learned potential PET-MAD and D3(BJ) (145 atoms): 6,521 s on 16 vCPUs (AMD EPYC).", "r²SCAN+rVV10 search for saddles and their ends in our DFT code, with the learned potential PET-MAD choosing the steps, 2 runs (145 atoms): 5,440 to 54,168 s each on 16 vCPUs (AMD EPYC, Intel Xeon).", "rev-vdW-DF2 single point in our DFT code, with a search for lower electronic states (145 atoms): 92 s on 16 vCPUs (AMD EPYC).", "RPBE single point in our DFT code, with a search for lower electronic states (145 atoms): 319 s on 16 vCPUs (Intel Xeon).", "HSE06-D3(BJ) single point in our DFT code, with a search for lower electronic states (145 atoms): 21 s on one H100.", "rev-vdW-DF2 single points on 6 structures in our DFT code, with a search for lower electronic states (145 atoms): 871 s on 16 vCPUs (Intel Xeon).", "RPBE single points on 6 structures in our DFT code, with a search for lower electronic states (145 atoms): 497 s on 16 vCPUs (AMD EPYC).", "HSE06-D3(BJ) single points on 6 structures in our DFT code, with a search for lower electronic states (145 atoms): 265 s on one H100.", "r²SCAN+rVV10 force constants by finite differences in our DFT code, 7 runs (145 atoms): 403 to 1,167 s each on 16 vCPUs (AMD EPYC, Intel Xeon, Intel Xeon 6975P-C)."]}